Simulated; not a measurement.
{"material": "amorphous Zn₇₄Si₁₄In₁₂ oxide", "nominal_atomic_percent": {"In": 5.45, "O": 54.55, "Si": 6.36, "Zn": 33.64}, "how_its_cells_were_made": "The learned potential PET-MAD-S 1.6 cooled 6 melts of about 99 atoms (starting temperature 2500 to 2700 K) at 54 to 60 K/ps, with its pressure corrected to DFT's, to 45% of their starting temperature, and then to 300 K in a few ps. VASP, in r²SCAN+rVV10 without spin, then relaxed each glass's atoms and volume at 0 K. Springs kept the hot anions from pairing. So fast a quench leaves more disorder than a real glass has, and the composition may really crystallise or unmix.", "cell": "Number 4 of 6. One cell's values scatter about the glass's.", "atoms_in_the_cell": {"In": 6, "O": 54, "Si": 6, "Zn": 33}, "structure": {"method": "A learned potential's quench, last relaxed in r²SCAN+rVV10 by our DFT code.", "cubic_cell_side_angstrom": 10.632, "positions_angstrom": {"In": [[3.9, 4.39, 0.03], [8.1, 0.61, 1.63], [8.94, 9.54, 6.74], [4.32, 10.13, 3.21], [4.82, 3.19, 7.74], [10.43, 4.38, 10.32]], "O": [[10.07, 5.26, 4.89], [6.29, 0.38, 2.66], [4.98, 4.18, 1.86], [10.61, 2.76, 9.05], [4.89, 5.29, 7.22], [10.27, 0.91, 0.86], [4.38, 8.31, 2.33], [7.39, 8.67, 5.43], [10.2, 4.29, 1.74], [6.12, 2.98, 5.81], [6.53, 6.32, 1.79], [2.25, 6.19, 2.07], [1.88, 3.78, 0.4], [8.9, 1.83, 3.28], [7.73, 5.78, 5.91], [8.31, 4.55, 10.16], [8.85, 3.38, 6.29], [3.85, 6.59, 10.23], [10.03, 8.14, 8.1], [2.57, 0.84, 9.3], [1.34, 2.89, 3.28], [10.42, 9.62, 5.17], [0.5, 6.23, 9.71], [7.82, 2.27, 8.88], [8.93, 7.73, 0.53], [8.05, 0.73, 5.68], [4.61, 10.03, 10.17], [2.45, 4.73, 5.46], [9.88, 5.51, 7.54], [4.18, 1.71, 3.31], [7.23, 9.48, 8.0], [4.35, 2.02, 0.24], [2.71, 0.21, 1.26], [5.16, 5.8, 3.99], [4.43, 8.11, 7.61], [6.49, 7.36, 9.87], [9.11, 6.98, 3.07], [0.33, 8.58, 2.0], [2.27, 9.78, 7.15], [7.91, 10.48, 10.35], [0.52, 1.72, 5.69], [10.06, 0.26, 8.01], [2.26, 7.58, 4.68], [1.74, 8.8, 10.05], [5.83, 3.96, 9.56], [5.11, 10.29, 5.23], [5.41, 1.16, 7.96], [3.37, 2.11, 6.4], [1.57, 6.75, 7.33], [3.09, 3.92, 8.69], [7.19, 2.48, 0.81], [8.57, 9.47, 2.68], [2.25, 10.4, 3.88], [7.28, 4.33, 3.38]], "Si": [[3.6, 0.63, 10.57], [0.18, 6.71, 8.18], [9.12, 4.97, 6.2], [9.35, 8.22, 2.03], [5.98, 5.13, 2.73], [7.25, 3.29, 10.03]], "Zn": [[5.35, 6.54, 8.58], [5.46, 2.18, 1.89], [7.71, 6.19, 0.27], [3.57, 8.54, 9.34], [5.9, 5.03, 5.61], [0.86, 9.67, 8.53], [5.84, 9.1, 6.66], [7.75, 2.75, 4.6], [3.59, 0.51, 7.53], [2.85, 5.22, 7.26], [9.38, 1.09, 9.66], [3.57, 6.85, 3.33], [1.6, 4.47, 2.26], [7.04, 10.24, 4.3], [10.18, 2.19, 7.26], [9.11, 5.03, 3.07], [8.01, 8.64, 9.64], [2.36, 1.44, 2.75], [1.85, 2.6, 9.41], [4.78, 1.67, 5.13], [10.42, 2.39, 2.16], [1.92, 2.96, 5.25], [0.95, 10.04, 0.82], [5.24, 7.55, 0.81], [1.05, 8.84, 3.78], [9.78, 0.75, 4.59], [1.52, 0.07, 5.66], [1.17, 6.03, 5.02], [7.2, 1.71, 7.11], [1.85, 7.05, 0.4], [2.88, 8.07, 6.44], [7.99, 7.18, 4.56], [6.3, 0.11, 9.33]]}}, "density": {"method": "The volume that VASP's r²SCAN+rVV10 gave after the learned potential's quench.", "known_error": "It was 4% from the measured density (root mean square) in 45 oxide glasses and dense films.", "g_per_cm3": 5.36}, "thermal_conductivity": {"method": "Calculated by the harmonic theory of Allen and Feldman, in r²SCAN+rVV10 without spin, by our plane-wave PAW DFT code. That relaxed the cell's atoms again at its volume, to 0.003 eV/Å, and found its force constants by perturbation theory, at 500 eV and Γ. They were interpolated to 4×4×4 wavevectors, with the long-ranged forces of the Born charges. A mode's diffusivity sums its couplings to the others by the heat flux, and we gave that sum's delta function a Gaussian's standard deviation of 1 meV, which is four spacings of the lower half of the modes. The modes have Bose–Einstein statistics, and the structure is frozen at every temperature. Anharmonicity, the long free paths of sound waves, any electrons' heat and a film's interfaces are left out.", "known_error": "It usually reads low, and it failed its check on films. For about 55 bulk oxide glasses at room temperature, it gave a median 0.8 of the measured value, and 0.65 to 1.1 for eight in ten. About a quarter of those were measured as diffusivities, which we multiplied by our own heat capacities. For 19 oxide and nitride films the median was 0.8 too, but that range was 0.5 to 1.6, and it predicted the changes between one laboratory's films no better than assuming none. In–Zn and In–Ga–Zn oxides read 0.45 to 0.75, and no oxide of Hf or Zr could be checked. Other temperatures are nearly unchecked, and the cold values can be much lower still, as Si₃N₄'s was at 100 K.", "at_300_k_w_per_m_k": 0.776, "along_x_y_and_z_at_300_k_w_per_m_k": [0.75, 0.74, 0.839], "by_temperature_w_per_m_k": {"100 K": 0.467, "150 K": 0.598, "200 K": 0.682, "250 K": 0.738, "300 K": 0.776, "400 K": 0.823, "500 K": 0.848, "600 K": 0.863}}, "dielectric_response": {"method": "Perturbation theory in r²SCAN+rVV10 by our DFT code, on a shifted 2×2×2 mesh, with the ions' part from the harmonic modes at Γ. One soft mode can dominate that part in a cell.", "known_error": "These weren't themselves checked against measurements. In 356 oxide cells both constants were a median 2% above those of a method in VASP, whose static constant erred by about 25% against measured oxides. That one was 1.6 to 1.8 times too high for five of nine films with much La or Zr, and only 0.4 to 0.6 of the four highest measured constants, those of Nb₂O₅, SrTa₂O₆, LaLuO₃ and a bismuth borate.", "electronic_dielectric_constant": 3.86, "static_dielectric_constant": 12.8, "mean_born_charges_e": {"In": 3.21, "O": -1.99, "Si": 3.23, "Zn": 2.09}}, "run_times": ["r²SCAN+rVV10 relaxation, perturbation theory with a field and Allen–Feldman sums in our DFT code (99 atoms): 573 s on 16 vCPUs (AMD EPYC)."]}